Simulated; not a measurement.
{"formula": "Nb2CoIrGe2", "space_group": "Pm", "property": "relaxed structure and formation energy", "method": {"name": "r²SCAN", "program": "dft", "known_error": "On alloys and other crystals with few anions or none in our tests, it missed measured formation enthalpies by 0.05 eV per atom and volumes by 1.5% on average. Its competing phases and elements may have used any of our builds. Put on one zero, their energies agreed within 0.13 meV per atom in nine of ten, but about one magnetic run in fifty ended in another state."}, "notes": ["A learned potential took the relaxation's first steps, and DFT finished it. No distortion of lower symmetry was looked for, except any that an order of spins or orbitals brings, so the crystal may be unstable against one.", "The values with spin–orbit coupling rest on a further run, with no atom moved. All the others leave it out.", "The hull is built from a list of measured and predicted phases of these elements, in the same method. Most of those were relaxed by a learned potential and then loosely by DFT, which in a few left the potential's cell as it was.", "In our tests the cohesive energies of 22 transition metals missed by 0.4 eV per atom on average, and a compound carries its elements' errors in proportion.", "A label such as Nb1 counts that element's sites, in the structure's order.", "Our list of phases has no other structure of this formula, so none was compared.", "r²SCAN puts the magnetic metals Cr, Fe and Co too low in energy beside many of their compounds, so one that has been made can seem unstable, most of all where that element is among its competing phases. In our tests, the formation energies of CoSb, Co₂P, Zr₂Co, HfCo₂, FeGe, FeSi and Cr₃Si lay about 0.1 to 0.2 eV per atom above measured ones, but those of Pt's alloys with Cr or Fe (CrPt₃, FePt, FePt₃ and Fe₃Pt) lay about as far below.", "In an intermetallic compound, boride, carbide or silicide of a transition metal, the gap in r²SCAN can be too wide as well as too narrow."], "structure": {"cell": {"a": 7.162, "b": 4.121, "c": 13.682, "beta": 99.77}, "sites": [["Nb", "1a", 0, 0, 0], ["Nb", "1a", 0.2385, 0, 0.7494], ["Nb", "1a", 0.4879, 0, 0.5029], ["Nb", "1a", 0.7459, 0, 0.2416], ["Nb", "1b", 0.0101, 0.5, 0.5055], ["Nb", "1b", 0.2452, 0.5, 0.2411], ["Nb", "1b", 0.5031, 0.5, 0.006], ["Nb", "1b", 0.7644, 0.5, 0.7583], ["Co", "1a", 0.1858, 0, 0.5659], ["Co", "1a", 0.6882, 0, 0.0615], ["Co", "1a", 0.941, 0, 0.8171], ["Co", "1b", 0.186, 0.5, 0.0602], ["Ir", "1a", 0.4336, 0, 0.3097], ["Ir", "1b", 0.438, 0.5, 0.8157], ["Ir", "1b", 0.6881, 0.5, 0.5671], ["Ir", "1b", 0.9363, 0.5, 0.311], ["Ge", "1a", 0.1238, 0, 0.381], ["Ge", "1a", 0.3706, 0, 0.1174], ["Ge", "1a", 0.6351, 0, 0.8803], ["Ge", "1a", 0.8825, 0, 0.631], ["Ge", "1b", 0.1213, 0.5, 0.8796], ["Ge", "1b", 0.367, 0.5, 0.6265], ["Ge", "1b", 0.6244, 0.5, 0.377], ["Ge", "1b", 0.8737, 0.5, 0.1178]], "relaxed_in": "r²SCAN", "before_relaxation": {"source": "a calculated one from the Open Quantum Materials Database", "space_group": "Pm", "cell": {"a": 7.209, "b": 4.147, "c": 13.778, "beta": 99.76}, "sites": [["Nb", "1a", 0, 0, 0], ["Nb", "1a", 0.2389, 0, 0.7495], ["Nb", "1a", 0.4894, 0, 0.5027], ["Nb", "1a", 0.7469, 0, 0.2416], ["Nb", "1b", 0.0109, 0.5, 0.5052], ["Nb", "1b", 0.2462, 0.5, 0.241], ["Nb", "1b", 0.5028, 0.5, 0.0057], ["Nb", "1b", 0.7639, 0.5, 0.7579], ["Co", "1a", 0.1869, 0, 0.5657], ["Co", "1a", 0.6882, 0, 0.0614], ["Co", "1a", 0.9407, 0, 0.8169], ["Co", "1b", 0.186, 0.5, 0.06], ["Ir", "1a", 0.4347, 0, 0.3096], ["Ir", "1b", 0.4378, 0.5, 0.8156], ["Ir", "1b", 0.6891, 0.5, 0.567], ["Ir", "1b", 0.9375, 0.5, 0.3109], ["Ge", "1a", 0.1254, 0, 0.3812], ["Ge", "1a", 0.3709, 0, 0.1172], ["Ge", "1a", 0.6355, 0, 0.8803], ["Ge", "1a", 0.8838, 0, 0.6309], ["Ge", "1b", 0.1204, 0.5, 0.8794], ["Ge", "1b", 0.3674, 0.5, 0.6261], ["Ge", "1b", 0.6256, 0.5, 0.3769], ["Ge", "1b", 0.8737, 0.5, 0.1175]]}}, "values": {"formation_energy_eV_per_atom": -0.592, "energy_above_hull_meV_per_atom": 28, "cohesive_energy_eV_per_atom": 6.0, "band_gap_eV": 0.98, "gap_is_direct": true, "least_direct_gap_eV": 0.98, "density_g_per_cm3": 9.72, "volume_Å3_per_atom": 16.58, "magnetic_order": "none", "formation_energy_with_spin_orbit_eV_per_atom": -0.591, "band_gap_with_spin_orbit_eV": 0.91, "least_direct_gap_with_spin_orbit_eV": 0.91, "dimensions_of_bonding": 3, "is_polar": true, "nearest_neighbours_Å": {"Co–Ge": 2.43, "Nb–Co": 2.43, "Ir–Ge": 2.55, "Nb–Ir": 2.55}, "neighbours": {"Nb1": "4 Co (1 at 2.47 and 3 at 2.52 Å) and 6 Ge (1 at 2.84 and 5 at 2.86 Å)", "Nb2, Nb5 and Nb8": "2 Co at 2.46 to 2.48 Å, 2 Ir at 2.58 to 2.62 Å and 6 Ge at 2.78 to 3.10 Å", "Nb3, Nb4 and Nb6": "1 Co at 2.43 to 2.46 Å, 3 Ir at 2.55 to 2.61 Å and 6 Ge at 2.85 to 3.06 Å", "Nb7": "3 Co (2 at 2.50 and 1 at 2.51 Å), 1 Ir at 2.57 Å and 6 Ge at 2.82 to 2.98 Å", "Co1, Co2, Co3 and Co4": "4 Nb at 2.43 to 2.52 Å and 4 Ge at 2.43 to 2.52 Å", "Ir1, Ir2, Ir3 and Ir4": "4 Nb at 2.55 to 2.62 Å and 4 Ge at 2.55 to 2.61 Å", "Ge1": "1 Co at 2.49 Å, 3 Ir (2 at 2.56 and 1 at 2.57 Å) and 6 Nb (1 at 2.85, 2 at 2.88 and 3 at 3.04 Å)", "Ge2 and Ge8": "3 Co at 2.49 to 2.52 Å, 1 Ir at 2.59 to 2.61 Å and 6 Nb at 2.82 to 2.93 Å", "Ge3, Ge4 and Ge6": "2 Co at 2.44 to 2.51 Å, 2 Ir at 2.55 to 2.57 Å and 6 Nb at 2.78 to 3.10 Å", "Ge5": "3 Co (1 at 2.43 and 2 at 2.50 Å), 1 Ir at 2.57 Å and 6 Nb at 2.80 to 2.98 Å", "Ge7": "4 Ir (1 at 2.55 and 3 at 2.56 Å) and 6 Nb at 2.96 to 3.02 Å"}, "shortest_distances_of_other_pairs_Å": {"Ge–Ge": 3.96, "Nb–Nb": 3.97}, "lowest_mixture_of_other_formulas": [{"formula": "NbCoGe", "space_group": "F-43m", "share_of_atoms": 0.5, "formation_energy_eV_per_atom": -0.512, "structure_is_by_analogy": true}, {"formula": "NbIrGe", "space_group": "F-43m", "share_of_atoms": 0.5, "formation_energy_eV_per_atom": -0.727, "structure_is_from": "Alexandria"}], "energy_above_that_mixture_meV_per_atom": 28}, "notes_on_the_results": {"notes": ["The formation energy is relative to bcc Nb, ferromagnetic fcc Co (lower in r²SCAN than its usual form), fcc Ir and diamond Ge.", "No moments survive from a start with parallel spins.", "The band gap is direct, at Γ. The conduction bands are as low at the zone-boundary point k = (0.5, 0.5, −0.5), to within 0.01 eV. Here k is in the reciprocal axes of the conventional cell."]}, "run_times": {"relaxation_and_ground_state": ["The learned potential PET-OMat, first guess at the structure, which DFT may not use (24 atoms): 8 s on 4 vCPUs (Intel Xeon).", "r²SCAN single point, 2 runs (24 atoms): 19 s (30 k-points, spin-polarised) and 27 s (96 k-points) on 16 vCPUs (AMD EPYC).", "r²SCAN single point (24 atoms, 36 k-points): 38 s on 4 vCPUs (Intel Xeon).", "r²SCAN relaxation (24 atoms, 60 k-points, 5 steps): 28 s on 16 vCPUs (AMD EPYC).", "r²SCAN single point with band energies, 2 runs (24 atoms, 70 k-points): 23 s (bands at 15 k-points) and 52 s (bands at 110 k-points) on 16 vCPUs (AMD EPYC).", "r²SCAN+SOC single point with band energies (24 atoms, 36 k-points, bands at 9 k-points): 50 s on 16 vCPUs (AMD EPYC).", "Together these used 56 vCPU-minutes."]}}